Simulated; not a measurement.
{"step": "CCHCH2CHCCHCH2CO* + O* → CCHCH2CHCCCH2CO* + OH*", "face": "Ir(111)", "about": "Part of a network of reactions for the thermal atomic layer deposition of Ir on itself. The slab was cut from the crystal at rev-vdW-DF2's lattice (a = 3.859 Å), and is 11.1 Å thick, with its lowest 67% of atoms held. In rev-vdW-DF2's tests of this slab with Cl, CO and an adatom, a finer k-mesh than the energies' moved an energy of adsorption by up to 0.02 eV (1.0%), a wider cell (where the site was the same) by 0.05 eV (2.3%), and more held layers by 0.06 eV (2.9%), where the percentages are of those energies' mean size.", "method": "Plane-wave PAW DFT in our DFT code. rev-vdW-DF2 made the structures and vibrations, from starts that learned potentials proposed, and r²SCAN+rVV10, optB88-vdW and RPBE are single points on those structures. optB88-vdW is close kin to rev-vdW-DF2, so their agreement shows little, and RPBE has no dispersion, so it binds large fragments too weakly. A star marks what is adsorbed. Each fragment is alone in its cell on a clean face, where a film that grows is crowded and rough. Energies are electronic, with no zero-point energy unless they say so. The slab is Ir150, with its lowest 100 atoms held, in a cell of 1.61 nm² by 27.5 Å, with a dipole correction. Its k-mesh is 2×2 shifted for structures and 3×3 shifted for energies, which are extrapolated from a Gaussian smearing of 0.2 eV. Each energy had a search for lower electronic states. rev-vdW-DF2's also tested for a magnet, and the other methods have spin only where it found one. Wavenumbers are with the slab held still, so by the reduced mass the stretch of a bond to one of its atoms is too low, by up to about half where that atom is much the lighter. Reactants and products are each at their lowest found, and apart, from runs that aren't among those timed here. Atoms count as bonded within 1.22 times the sum of their covalent radii plus 0.1 Å, and hollows of different stacking aren't told apart.", "search": "The learned potential PET-MAD began 18 scans and 40 guesses with the bonds half made, and refined the lowest, which it also tried at 24 other places. Another learned potential climbed from 32 copies of the lowest tops. DFT tried 3 of the lowest paths, and a lower one may exist. Moves between sites and conformers are taken to be faster than the step. One calculator jumped between all these structures, which is the likely cause of any warning on its trajectory's energy.", "known_errors": ["Against 15 barriers of small molecules on Ru, Rh, Ir and NiAl, derived from measurements (three are those of functionals that match molecular beams, one of them RPBE), the mean absolute error was 0.41 eV (46% of the mean size) in rev-vdW-DF2, 0.50 (55%) in r²SCAN+rVV10, 0.35 (39%) in optB88-vdW and 0.16 (18%) in RPBE. On average rev-vdW-DF2 put the 7 from the gas 0.56 eV (77%) too low, the 5 splittings on the surface 0.29 eV (31%) too low and the 3 recombinations 0.28 eV (22%) too high. In rev-vdW-DF2, 29 differences between them of over 0.2 eV (0.87 on average) were 58% off, and 86% had the right sign. So rev-vdW-DF2 missed our pass mark (0.2 eV and 25%, with differences under 50% off and 85% right in sign). RPBE met it. Trends between faces are barely tested. No measured case had a halogen, a precursor or a large ligand, or was on Mo or a silicide.", "A random 162 steps were searched again on PET-MAD alone, about three times as hard and from another seed. In rev-vdW-DF2 its top was over 0.1 eV lower (about 14% of a typical barrier) in 24, and that much higher in 11. Only 10 of the lower ones were converged saddles that lead to the products, and those were at most 0.5 eV lower.", "As a test of the program alone, VASP made r²SCAN+rVV10 single points on the same structures for 1099 steps of smaller fragments without spin. Its barriers differed from our DFT code's by a mean 0.004 eV (0.6% of their mean size), and by at most 0.03."], "outcome": "The top is a saddle that was converged on DFT's forces, with a negative curvature along its mode. DFT relaxations from its two sides gave the structures before and after it. Those could stop at 0.05 eV/Å, so either may be a shelf and no true minimum.", "top_above_the_reactants_eV": {"rev-vdW-DF2": 1.37, "r²SCAN+rVV10": 1.51, "optB88-vdW": 1.36, "RPBE": 1.25, "range": "0.26 eV, 19% of their mean size (0.15 eV without RPBE)"}, "reaction_energy_eV": {"rev-vdW-DF2": 0.2, "r²SCAN+rVV10": 0.28, "optB88-vdW": 0.23, "RPBE": 0.01, "range": "0.27 eV, 150% of their mean size (0.08 eV without RPBE)", "signs": "too near zero to tell"}, "rates": {"about": "By transition-state theory, at kT/h over the highest in free energy of the top and the two sides, with no tunnelling, diffusion or count of equivalent paths. Where two fragments meet, a constant is per site, and is to be multiplied by both coverages. The adsorbate's atoms vibrate harmonically on a rigid slab, with imaginary modes and those under 50 cm⁻¹ raised to that, which understates the entropy of what is loosely bound.", "°C": [200, 300, 400], "forward": {"rev-vdW-DF2_zero_point_change_to_the_top_eV": -0.16, "rev-vdW-DF2_prefactor_over_the_top_at_300_°C_per_s": "3.3e+13", "log10_rate_constant_per_s": {"rev-vdW-DF2": [0.6, 2.9, 4.6], "r²SCAN+rVV10": [-1.0, 1.6, 3.5], "optB88-vdW": [0.7, 3.0, 4.6], "RPBE": [1.9, 4.0, 5.5], "range": [2.9, 2.4, 2.0], "range_without_RPBE": [1.7, 1.4, 1.1]}}, "backward": {"rev-vdW-DF2_zero_point_change_to_the_top_eV": -0.13, "rev-vdW-DF2_prefactor_over_the_top_at_300_°C_per_s": "5.1e+12", "log10_rate_constant_per_s": {"rev-vdW-DF2": [1.7, 3.6, 5.0], "r²SCAN+rVV10": [1.0, 3.0, 4.5], "optB88-vdW": [2.0, 3.9, 5.2], "RPBE": [0.9, 3.0, 4.5], "range": [1.1, 0.9, 0.7], "range_without_RPBE": [1.0, 0.9, 0.7]}}}, "in_rev-vdW-DF2": {"apart": {"CCHCH2CHCCHCH2CO*": "C to 3 Ir; C to 1 Ir (×4); C to 2 Ir; O to 1 Ir", "O*": "O to 3 Ir", "CCHCH2CHCCCH2CO*": "C to 3 Ir; C to 1 Ir (×3); C to 2 Ir (×2)", "OH*": "O to 2 Ir"}, "along_the_path": {"before": {"eV_against_the_top_on_the_structures_mesh": -0.98, "parting_C10–H11_Å": 1.1, "forming_H11–O17_Å": 2.27, "bonded": "C to 3 Ir (×2); C to 1 Ir (×4); O to 3 Ir"}, "top": {"eV_against_the_top_on_the_structures_mesh": 0.0, "parting_C10–H11_Å": 1.44, "forming_H11–O17_Å": 1.14, "bonded": "C to 3 Ir (×2); C to 1 Ir (×4); O to 2 Ir"}, "after": {"eV_against_the_top_on_the_structures_mesh": -0.12, "parting_C10–H11_Å": 2.25, "forming_H11–O17_Å": 0.98, "bonded": "C to 3 Ir; C to 1 Ir (×4); C to 2 Ir; O to 2 Ir"}}, "at_the_top": {"bonds_to_the_slab_Å": {"C1–Ir(s)": [1.98, 2.01, 2.14], "C2–Ir(s)": [2.21], "C7–Ir(s)": [2.16], "C9–Ir(s)": [2.12, 2.33, 2.47], "C10–Ir(s)": [2.02], "C15–Ir(s)": [2.06], "O17–Ir(s)": [2.07, 2.11]}, "own_bonds_Å": {"C1–C2": 1.42, "C2–C4": 1.51, "C4–C7": 1.52, "C7–C9": 1.47, "C9–C10": 1.42, "C10–C12": 1.5, "C12–C15": 1.55, "C15–O16": 1.21}, "bader_charge_e": -1.23, "bader_charges_e": {"C1": -0.37, "C2": -0.06, "C4": 0.07, "C7": -0.07, "C9": -0.19, "C10": -0.26, "C12": 0.03, "C15": 0.87, "O16": -1.07, "O17": -0.85}, "work_function_eV": {"clean": 5.75, "with_it": 5.22}, "d_band_centre_of_the_bonded_atoms_when_clean_eV": -2.13, "largest_move_of_a_slab_atom_Å": 0.32, "wavenumbers_cm-1": "870i 53 125 183 201 228 261 270 290 329 361 372 393 440 466 497 505 521 539 586 640 660 740 821 848 866 895 924 958 968 1005 1108 1112 1167 1177 1182 1212 1230 1266 1328 1355 1366 1369 1405 1674 2832 2862 2952 2955 2973 3028", "structure_Å": "C1 0.00 0.00 1.37; C2 -0.97 0.59 2.21; H3 -1.69 -0.07 2.70; C4 -0.74 1.91 2.90; H5 -0.34 1.71 3.92; H6 -1.72 2.41 3.05; C7 0.20 2.87 2.20; H8 0.23 3.83 2.75; C9 1.52 2.41 1.78; C10 2.70 3.16 2.00; H11 3.93 2.41 2.02; C12 2.88 4.42 2.80; H13 3.12 4.23 3.86; H14 1.95 5.03 2.77; C15 3.96 5.37 2.22; O16 4.67 6.01 2.96; O17 4.89 1.92 1.64; Ir(s) 1.45 0.89 0.30; Ir(s) 0.02 -1.53 0.11; Ir(s) -1.47 0.87 0.07; Ir(s) -0.08 3.27 0.10; Ir(s) 2.70 3.29 -0.02; Ir(s) 4.08 5.60 0.18; Ir(s) 4.16 0.82 0.04; Ir(s) 5.50 3.18 0.07"}}, "notes": ["Whatever has over nine atoms other than H is in a wider cell than the rest. Each energy is taken against its own cell's clean slab."], "run_times": ["a search for a fragment's poses with the learned potential PET-MAD (166 atoms): 1,344 s on 16 vCPUs (AMD EPYC).", "a search for a step's saddles with the learned potential PET-MAD (167 atoms): 1,035 s on 16 vCPUs (AMD EPYC).", "rev-vdW-DF2 search for a saddle and its ends in our DFT code, with the learned potential PET-MAD choosing the steps, 2 runs (167 atoms): 981 to 1,853 s each on 16 vCPUs (AMD EPYC).", "rev-vdW-DF2 relaxation of a slab in our DFT code (150 atoms): 177 s on 16 vCPUs (AMD EPYC).", "a run of our DFT code that needed more memory, 2 runs (150 to 167 atoms): 240 to 330 s each on 16 vCPUs (AMD EPYC).", "rev-vdW-DF2 single point on a slab in our DFT code, with a search for lower electronic states, 2 runs (150 to 167 atoms): 639 to 887 s each on 32 vCPUs (AMD EPYC).", "r²SCAN+rVV10 single point on a slab in our DFT code, with a search for lower electronic states, 2 runs (150 to 167 atoms): 447 to 1,028 s each on 16 vCPUs (AMD EPYC).", "optB88-vdW single point on a slab in our DFT code, with a search for lower electronic states, 2 runs (150 to 167 atoms): 182 to 355 s each on 16 vCPUs (AMD EPYC).", "RPBE single point on a slab in our DFT code, with a search for lower electronic states, 2 runs (150 to 167 atoms): 120 to 213 s each on 16 vCPUs (AMD EPYC).", "rev-vdW-DF2 single point on a slab in our DFT code, with a search for lower electronic states (150 atoms): 62 s on 16 vCPUs (AMD EPYC).", "searches for saddles and their ends with a learned potential, and not DFT (167 atoms): 18 s on one shared H100.", "rev-vdW-DF2 force constants of an adsorbate by finite differences in our DFT code, 3 runs (167 atoms): 1,677 to 2,802 s each on 16 vCPUs (AMD EPYC)."]}